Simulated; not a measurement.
{"material": "amorphous Dy₀.₆Hf₀.₄O₁.₇ on GaN", "family": "amorphous insulators on GaN and silicon carbide", "design": {"channel": "GaN", "host": "Dy", "guest": "Hf", "share": 0.4, "nitrogen": 0}, "what": "one periodic stack of amorphous Dy₀.₆Hf₀.₄O₁.₇ and GaN(0001), with two interfaces", "formula": "Dy24Ga120Hf16H18N120O77", "method": "Quenched from the melt with the learned potential PET-MAD, and partly relaxed in r²SCAN (our DFT code) with the channel's inner planes held. The barriers use this stack's line-up, HSE06 edges for the channel, and dielectric-dependent PBE0 edges for the vibrating glass. The channel is two mirrored halves, whose backs are capped with hydrogen and face each other across a gap.", "check_against_measurements": {"summary": "Barriers for holes were compared with 18 photoemission values from three groups, mostly of simple oxides on GaN. A change of insulator within one group's values was 0.63 eV off, against 1.03 eV for predicting no change, but among the metal oxides alone it was hardly better than predicting no change. Barriers for electrons failed the same check (1.6 eV off, no better than no change), and oxynitrides, the interface's own dipole and the other properties are unchecked.", "properties": {"barrier for holes": {"bar": "missed, with an error in a change of 0.63 eV, where 0.5 was allowed and predicting no change gives 1.03", "least_change_taken_as_resolved": "0.65 eV"}}, "failed": {"barrier for electrons": "an error in a change of 1.63 eV, against a bar of 0.50 and 1.60 for predicting no change"}}, "known_limit": "Against 12 measured cases on GaN and SiC, ten of this method's conduction edges were within about 0.8 eV, as often high as low. MgO's was about 3 eV too low, and that of an oxide of Al and Ti 1.5 eV too high. So a change in the barrier for electrons between insulators was no better than predicting none. Where our DFT code holds a lanthanide's 4f shell in the core, it uses pslibrary's PAW files with an added f projector. That projector was set by agreement with VASP, so a repeat in VASP isn't wholly independent.", "caveats": ["The learned potential treated Dy as Y. DFT has Dy with its 4f shell in the core, so the edges leave out any 4f levels.", "By our own rule, a cell is partly crystallised if its cations' strongest Bragg peak is over half a perfect crystal's. Glassy ones have 0.15 to 0.4 of it, and some lie between.", "The hybrid's gaps of these glasses can miss those of real films by about 2 eV either way. Silica's is 9.9 eV against a measured 8.9 (Afanas'ev and Stesmans, 2000), and MgO's barriers on GaN are 2.3 eV for holes and 0.1 for electrons, against a measured 1.2 and 2.8 (Supardan and colleagues, 2019)."], "quench_ps": 13.8, "partly_crystallised": false, "strongest_bragg_peak_of_the_cations": 0.318, "barriers_ev": {"electrons": 2.089, "holes": 0.818}, "r2scan_gap_at_one_k_point_ev": 2.36, "largest_force_left_ev_angstrom": 0.03, "structure_from_learned_potential": {"lattice_angstrom": [[9.567, 5.524, 0.0], [-9.567, 5.524, 0.0], [0.0, 0.0, 47.117]], "sites_fractional": [["Ga", 0.0013, 0.5034, 0.5957], ["Ga", 0.1681, 0.8362, 0.5969], ["Ga", 0.0061, 0.0098, 0.5954], ["Ga", 0.1719, 0.3337, 0.596], ["Ga", 0.3327, 0.6704, 0.5958], ["Ga", 0.333, 0.1685, 0.5976], ["Ga", 0.5028, 0.5028, 0.588], ["Ga", 0.673, 0.8344, 0.5952], ["Ga", 0.5013, 0.0002, 0.596], ["Ga", 0.6672, 0.3284, 0.5955], ["Ga", 0.8356, 0.6685, 0.5936], ["Ga", 0.8295, 0.1632, 0.5949], ["N", 0.1661, 0.6695, 0.5819], ["N", 0.3353, 0.0029, 0.583], ["N", 0.1736, 0.1723, 0.581], ["N", 0.3349, 0.5033, 0.582], ["N", 0.5026, 0.8347, 0.5822], ["N", 0.5011, 0.3333, 0.5826], ["N", 0.6693, 0.6669, 0.5799], ["N", 0.8367, 0.0019, 0.5813], ["N", 0.6647, 0.1639, 0.5809], ["N", 0.8324, 0.4974, 0.5817], ["N", 0.0035, 0.8386, 0.5821], ["N", 0.0025, 0.3342, 0.5832], ["Ga", 0.1662, 0.6675, 0.5406], ["Ga", 0.3334, 0.0001, 0.5412], ["Ga", 0.1677, 0.1672, 0.5403], ["Ga", 0.3315, 0.5003, 0.5398], ["Ga", 0.5005, 0.834, 0.5408], ["Ga", 0.4998, 0.331, 0.54], ["Ga", 0.6686, 0.6684, 0.5389], ["Ga", 0.8342, 0.0004, 0.5403], ["Ga", 0.6662, 0.1657, 0.54], ["Ga", 0.8333, 0.4993, 0.5404], ["Ga", 0.0015, 0.8349, 0.5407], ["Ga", 0.0001, 0.3333, 0.5411], ["N", 0.0, 0.5, 0.5268], ["N", 0.1667, 0.8333, 0.5268], ["N", 0.0, 0.0, 0.5268], ["N", 0.1667, 0.3333, 0.5268], ["N", 0.3333, 0.6667, 0.5268], ["N", 0.3333, 0.1667, 0.5268], ["N", 0.5, 0.5, 0.5268], ["N", 0.6667, 0.8333, 0.5268], ["N", 0.5, 0.0, 0.5268], ["N", 0.6667, 0.3333, 0.5268], ["N", 0.8333, 0.6667, 0.5268], ["N", 0.8333, 0.1667, 0.5268], ["Ga", 0.0, 0.5, 0.4852], ["Ga", 0.1667, 0.8333, 0.4852], ["Ga", 0.0, 0.0, 0.4852], ["Ga", 0.1667, 0.3333, 0.4852], ["Ga", 0.3333, 0.6667, 0.4852], ["Ga", 0.3333, 0.1667, 0.4852], ["Ga", 0.5, 0.5, 0.4852], ["Ga", 0.6667, 0.8333, 0.4852], ["Ga", 0.5, 0.0, 0.4852], ["Ga", 0.6667, 0.3333, 0.4852], ["Ga", 0.8333, 0.6667, 0.4852], ["Ga", 0.8333, 0.1667, 0.4852], ["N", 0.1667, 0.6667, 0.4717], ["N", 0.3333, 1.0, 0.4717], ["N", 0.1667, 0.1667, 0.4717], ["N", 0.3333, 0.5, 0.4717], ["N", 0.5, 0.8333, 0.4717], ["N", 0.5, 0.3333, 0.4717], ["N", 0.6667, 0.6667, 0.4717], ["N", 0.8333, 1.0, 0.4717], ["N", 0.6667, 0.1667, 0.4717], ["N", 0.8333, 0.5, 0.4717], ["N", 0.0, 0.8333, 0.4717], ["N", 1.0, 0.3333, 0.4717], ["Ga", 0.1667, 0.6667, 0.4301], ["Ga", 0.3333, 1.0, 0.4301], ["Ga", 0.1667, 0.1667, 0.4301], ["Ga", 0.3333, 0.5, 0.4301], ["Ga", 0.5, 0.8333, 0.4301], ["Ga", 0.5, 0.3333, 0.4301], ["Ga", 0.6667, 0.6667, 0.4301], ["Ga", 0.8333, 1.0, 0.4301], ["Ga", 0.6667, 0.1667, 0.4301], ["Ga", 0.8333, 0.5, 0.4301], ["Ga", 0.0, 0.8333, 0.4301], ["Ga", 1.0, 0.3333, 0.4301], ["N", 0.0, 0.5, 0.4165], ["N", 0.1667, 0.8333, 0.4165], ["N", 0.0, 0.0, 0.4165], ["N", 0.1667, 0.3333, 0.4165], ["N", 0.3333, 0.6667, 0.4165], ["N", 0.3333, 0.1667, 0.4165], ["N", 0.5, 0.5, 0.4165], ["N", 0.6667, 0.8333, 0.4165], ["N", 0.5, 0.0, 0.4165], ["N", 0.6667, 0.3333, 0.4165], ["N", 0.8333, 0.6667, 0.4165], ["N", 0.8333, 0.1667, 0.4165], ["Ga", 0.0, 0.5, 0.375], ["Ga", 0.1667, 0.8333, 0.375], ["Ga", 0.0, 0.0, 0.375], ["Ga", 0.1667, 0.3333, 0.375], ["Ga", 0.3333, 0.6667, 0.375], ["Ga", 0.3333, 0.1667, 0.375], ["Ga", 0.5, 0.5, 0.375], ["Ga", 0.6667, 0.8333, 0.375], ["Ga", 0.5, 0.0, 0.375], ["Ga", 0.6667, 0.3333, 0.375], ["Ga", 0.8333, 0.6667, 0.375], ["Ga", 0.8333, 0.1667, 0.375], ["N", 0.1667, 0.6667, 0.3614], ["N", 0.3333, 1.0, 0.3614], ["N", 0.1667, 0.1667, 0.3614], ["N", 0.3333, 0.5, 0.3614], ["N", 0.5, 0.8333, 0.3614], ["N", 0.5, 0.3333, 0.3614], ["N", 0.6667, 0.6667, 0.3614], ["N", 0.8333, 1.0, 0.3614], ["N", 0.6667, 0.1667, 0.3614], ["N", 0.8333, 0.5, 0.3614], ["N", 0.0, 0.8333, 0.3614], ["N", 1.0, 0.3333, 0.3614], ["H", 0.3333, 1.0, 0.3398], ["H", 0.1667, 0.1667, 0.3398], ["H", 0.3333, 0.5, 0.3398], ["H", 0.5, 0.8333, 0.3398], ["H", 0.6667, 0.6667, 0.3398], ["H", 0.6667, 0.1667, 0.3398], ["H", 0.8333, 0.5, 0.3398], ["H", 0.0, 0.8333, 0.3398], ["H", 1.0, 0.3333, 0.3398], ["Ga", 0.0007, 0.5059, 0.9981], ["Ga", 0.1709, 0.837, 0.0016], ["Ga", 0.9932, 0.0026, 0.0015], ["Ga", 0.1666, 0.33, 0.9995], ["Ga", 0.3349, 0.6738, 0.9993], ["Ga", 0.3314, 0.1614, 0.9998], ["Ga", 0.4964, 0.4957, 0.9988], ["Ga", 0.6615, 0.8264, 0.9979], ["Ga", 0.5139, 0.003, 0.9996], ["Ga", 0.6655, 0.3362, 0.0003], ["Ga", 0.8361, 0.6677, 0.9967], ["Ga", 0.8351, 0.1692, 0.0099], ["N", 0.1652, 0.6664, 0.0138], ["N", 0.3428, 0.0009, 0.0136], ["N", 0.166, 0.1645, 0.0143], ["N", 0.3322, 0.5018, 0.0127], ["N", 0.5033, 0.8334, 0.014], ["N", 0.4967, 0.3308, 0.0135], ["N", 0.6677, 0.6636, 0.0119], ["N", 0.823, 0.9952, 0.0155], ["N", 0.6693, 0.1731, 0.015], ["N", 0.8339, 0.5028, 0.0129], ["N", 0.9989, 0.8357, 0.0125], ["N", 0.0026, 0.3387, 0.0132], ["Ga", 0.1669, 0.6664, 0.055], ["Ga", 0.3349, 0.0004, 0.055], ["Ga", 0.1673, 0.1667, 0.0552], ["Ga", 0.3341, 0.501, 0.0543], ["Ga", 0.5007, 0.8331, 0.055], ["Ga", 0.4991, 0.3333, 0.0548], ["Ga", 0.6672, 0.666, 0.054], ["Ga", 0.8315, 0.9966, 0.0567], ["Ga", 0.6641, 0.1672, 0.0565], ["Ga", 0.8338, 0.5011, 0.0544], ["Ga", 0.9992, 0.8326, 0.0546], ["Ga", 0.0035, 0.3374, 0.0558], ["N", 0.0, 0.5, 0.0687], ["N", 0.1667, 0.8333, 0.0687], ["N", 0.0, 0.0, 0.0687], ["N", 0.1667, 0.3333, 0.0687], ["N", 0.3333, 0.6667, 0.0687], ["N", 0.3333, 0.1667, 0.0687], ["N", 0.5, 0.5, 0.0687], ["N", 0.6667, 0.8333, 0.0687], ["N", 0.5, 0.0, 0.0687], ["N", 0.6667, 0.3333, 0.0687], ["N", 0.8333, 0.6667, 0.0687], ["N", 0.8333, 0.1667, 0.0687], ["Ga", 0.0, 0.5, 0.1102], ["Ga", 0.1667, 0.8333, 0.1102], ["Ga", 0.0, 0.0, 0.1102], ["Ga", 0.1667, 0.3333, 0.1102], ["Ga", 0.3333, 0.6667, 0.1102], ["Ga", 0.3333, 0.1667, 0.1102], ["Ga", 0.5, 0.5, 0.1102], ["Ga", 0.6667, 0.8333, 0.1102], ["Ga", 0.5, 0.0, 0.1102], ["Ga", 0.6667, 0.3333, 0.1102], ["Ga", 0.8333, 0.6667, 0.1102], ["Ga", 0.8333, 0.1667, 0.1102], ["N", 0.1667, 0.6667, 0.1238], ["N", 0.3333, 1.0, 0.1238], ["N", 0.1667, 0.1667, 0.1238], ["N", 0.3333, 0.5, 0.1238], ["N", 0.5, 0.8333, 0.1238], ["N", 0.5, 0.3333, 0.1238], ["N", 0.6667, 0.6667, 0.1238], ["N", 0.8333, 1.0, 0.1238], ["N", 0.6667, 0.1667, 0.1238], ["N", 0.8333, 0.5, 0.1238], ["N", 0.0, 0.8333, 0.1238], ["N", 1.0, 0.3333, 0.1238], ["Ga", 0.1667, 0.6667, 0.1654], ["Ga", 0.3333, 1.0, 0.1654], ["Ga", 0.1667, 0.1667, 0.1654], ["Ga", 0.3333, 0.5, 0.1654], ["Ga", 0.5, 0.8333, 0.1654], ["Ga", 0.5, 0.3333, 0.1654], ["Ga", 0.6667, 0.6667, 0.1654], ["Ga", 0.8333, 1.0, 0.1654], ["Ga", 0.6667, 0.1667, 0.1654], ["Ga", 0.8333, 0.5, 0.1654], ["Ga", 0.0, 0.8333, 0.1654], ["Ga", 1.0, 0.3333, 0.1654], ["N", 0.0, 0.5, 0.179], ["N", 0.1667, 0.8333, 0.179], ["N", 0.0, 0.0, 0.179], ["N", 0.1667, 0.3333, 0.179], ["N", 0.3333, 0.6667, 0.179], ["N", 0.3333, 0.1667, 0.179], ["N", 0.5, 0.5, 0.179], ["N", 0.6667, 0.8333, 0.179], ["N", 0.5, 0.0, 0.179], ["N", 0.6667, 0.3333, 0.179], ["N", 0.8333, 0.6667, 0.179], ["N", 0.8333, 0.1667, 0.179], ["Ga", 0.0, 0.5, 0.2205], ["Ga", 0.1667, 0.8333, 0.2205], ["Ga", 0.0, 0.0, 0.2205], ["Ga", 0.1667, 0.3333, 0.2205], ["Ga", 0.3333, 0.6667, 0.2205], ["Ga", 0.3333, 0.1667, 0.2205], ["Ga", 0.5, 0.5, 0.2205], ["Ga", 0.6667, 0.8333, 0.2205], ["Ga", 0.5, 0.0, 0.2205], ["Ga", 0.6667, 0.3333, 0.2205], ["Ga", 0.8333, 0.6667, 0.2205], ["Ga", 0.8333, 0.1667, 0.2205], ["N", 0.1667, 0.6667, 0.2341], ["N", 0.3333, 1.0, 0.2341], ["N", 0.1667, 0.1667, 0.2341], ["N", 0.3333, 0.5, 0.2341], ["N", 0.5, 0.8333, 0.2341], ["N", 0.5, 0.3333, 0.2341], ["N", 0.6667, 0.6667, 0.2341], ["N", 0.8333, 1.0, 0.2341], ["N", 0.6667, 0.1667, 0.2341], ["N", 0.8333, 0.5, 0.2341], ["N", 0.0, 0.8333, 0.2341], ["N", 1.0, 0.3333, 0.2341], ["H", 0.3333, 1.0, 0.2557], ["H", 0.1667, 0.1667, 0.2557], ["H", 0.3333, 0.5, 0.2557], ["H", 0.5, 0.8333, 0.2557], ["H", 0.6667, 0.6667, 0.2557], ["H", 0.6667, 0.1667, 0.2557], ["H", 0.8333, 0.5, 0.2557], ["H", 0.0, 0.8333, 0.2557], ["H", 1.0, 0.3333, 0.2557], ["O", 0.6761, 0.6074, 0.7429], ["O", 0.2505, 0.3089, 0.8042], ["O", 0.6729, 0.1595, 0.8043], ["Hf", 0.8575, 0.0139, 0.7111], ["Dy", 0.7484, 0.5325, 0.865], ["Hf", 0.1317, 0.6071, 0.8776], ["O", 0.3896, 0.6933, 0.7469], ["O", 0.1945, 0.6814, 0.8038], ["Dy", 0.1783, 0.4695, 0.7893], ["O", 0.0005, 0.5048, 0.6353], ["O", 0.5283, 0.3335, 0.7723], ["O", 0.1171, 0.0029, 0.836], ["Dy", 0.975, 0.855, 0.6568], ["Dy", 0.5193, 0.3878, 0.7257], ["O", 0.8086, 0.7466, 0.8638], ["O", 0.0055, 0.1585, 0.6829], ["O", 0.6622, 0.3051, 0.6342], ["Hf", 0.8272, 0.3106, 0.8277], ["O", 0.4037, 0.5784, 0.799], ["O", 0.3166, 0.1395, 0.9611], ["O", 0.1337, 0.2584, 0.8601], ["O", 0.8313, 0.2514, 0.9239], ["O", 0.4624, 0.2379, 0.827], ["O", 0.6816, 0.4988, 0.6933], ["Dy", 0.9574, 0.2555, 0.8849], ["O", 0.5056, 0.1534, 0.6848], ["O", 0.6673, 0.4524, 0.9093], ["Dy", 0.1346, 0.1302, 0.9371], ["Dy", 0.9975, 0.3179, 0.6548], ["Dy", 0.1711, 0.6683, 0.6656], ["O", 0.0351, 0.0403, 0.6334], ["O", 0.007, 0.0227, 0.7344], ["O", 0.6499, 0.611, 0.7973], ["Hf", 0.0404, 0.7342, 0.9334], ["O", 0.1617, 0.3204, 0.9611], ["O", 0.9574, 0.0428, 0.9659], ["Dy", 0.6478, 0.6427, 0.9331], ["Hf", 0.3376, 0.0142, 0.6628], ["Dy", 0.5221, 0.8062, 0.657], ["O", 0.8286, 0.3187, 0.6831], ["O", 0.4884, 0.4862, 0.9595], ["O", 0.4714, 0.603, 0.9076], ["Dy", 0.7875, 0.0428, 0.9434], ["Hf", 0.9396, 0.3752, 0.7226], ["Dy", 0.7415, 0.0543, 0.7749], ["O", 0.315, 0.3485, 0.6957], ["O", 0.9759, 0.2809, 0.806], ["O", 0.109, 0.4735, 0.6919], ["O", 0.1845, 0.8434, 0.9628], ["O", 0.8451, 0.4651, 0.7398], ["O", 0.3329, 0.1724, 0.6369], ["O", 0.0613, 0.9067, 0.9167], ["O", 0.6615, 0.334, 0.9612], ["Hf", 0.1984, 0.2021, 0.6656], ["Hf", 0.6622, 0.154, 0.6629], ["O", 0.1472, 0.4522, 0.9014], ["O", 0.8411, 0.6676, 0.6318], ["Dy", 0.493, 0.1191, 0.8599], ["O", 0.6199, 0.8443, 0.7981], ["O", 0.5256, 0.4807, 0.8495], ["O", 0.3063, 0.2982, 0.9109], ["O", 0.6778, 0.8087, 0.6324], ["Hf", 0.8209, 0.418, 0.9335], ["Hf", 0.4662, 0.41, 0.8088], ["O", 0.1783, 0.0218, 0.6809], ["Dy", 0.4052, 0.7583, 0.8211], ["Hf", 0.154, 0.8383, 0.8199], ["Hf", 0.0357, 0.9289, 0.7671], ["Dy", 0.8014, 0.4926, 0.6577], ["O", 0.7916, 0.466, 0.8207], ["O", 0.9316, 0.0043, 0.7909], ["O", 0.6774, 0.8235, 0.9585], ["O", 0.8518, 0.1759, 0.7343], ["Hf", 0.5532, 0.6788, 0.7648], ["Hf", 0.0684, 0.1562, 0.8236], ["O", 0.3059, 0.631, 0.8577], ["O", 0.6629, 0.9941, 0.6863], ["O", 0.3762, 0.9447, 0.8287], ["O", 0.9373, 0.5719, 0.9033], ["Dy", 0.9887, 0.9438, 0.8761], ["O", 0.9736, 0.6704, 0.6837], ["O", 0.1738, 0.8463, 0.6368], ["O", 0.3243, 0.6772, 0.6341], ["O", 0.4441, 0.0897, 0.9055], ["O", 0.0887, 0.7447, 0.8565], ["O", 0.4161, 0.6657, 0.6919], ["O", 0.2229, 0.9787, 0.7814], ["O", 0.8097, 0.1615, 0.6337], ["Dy", 0.2959, 0.5119, 0.9383], ["O", 0.5717, 0.0167, 0.9619], ["O", 0.721, 0.2205, 0.863], ["O", 0.9339, 0.0693, 0.9083], ["O", 0.885, 0.0314, 0.8465], ["O", 0.9545, 0.773, 0.8014], ["Dy", 0.8069, 0.5664, 0.7786], ["O", 0.8495, 0.6661, 0.9562], ["Hf", 0.2948, 0.5106, 0.7171], ["Dy", 0.4874, 0.8861, 0.7222], ["Dy", 0.4617, 0.1168, 0.788], ["O", 0.1843, 0.3323, 0.6353], ["O", 0.2105, 0.7442, 0.9115], ["Dy", 0.7905, 0.8261, 0.8208], ["O", 0.346, 0.7017, 0.961], ["O", 0.8363, 0.8302, 0.6934], ["O", 0.1195, 0.4403, 0.7453], ["O", 0.335, 0.8592, 0.6858], ["O", 0.9893, 0.5225, 0.9589], ["O", 0.9599, 0.7467, 0.7474], ["O", 0.9851, 0.4333, 0.8561], ["Dy", 0.4743, 0.2783, 0.9306], ["Dy", 0.3403, 0.4499, 0.875], ["O", 0.4102, 0.478, 0.7461], ["Hf", 0.8347, 0.6692, 0.7136], ["Dy", 0.3756, 0.9083, 0.9377], ["O", 0.5393, 0.0295, 0.7559], ["O", 0.5003, 0.9995, 0.6364], ["O", 0.6832, 0.8775, 0.7403]]}, "structure_after_r2scan": {"lattice_angstrom": [[9.567, 5.524, 0.0], [-9.567, 5.524, 0.0], [0.0, 0.0, 47.117]], "sites_fractional": [["Ga", 0.9993, 0.5017, 0.596], ["Ga", 0.1658, 0.8345, 0.5971], ["Ga", 0.0044, 0.0085, 0.5956], ["Ga", 0.1705, 0.3322, 0.5964], ["Ga", 0.3308, 0.669, 0.5962], ["Ga", 0.3314, 0.167, 0.5977], ["Ga", 0.5017, 0.5021, 0.5885], ["Ga", 0.6708, 0.8325, 0.5957], ["Ga", 0.4994, 0.9986, 0.5963], ["Ga", 0.6654, 0.3268, 0.5958], ["Ga", 0.8337, 0.6667, 0.5939], ["Ga", 0.8273, 0.1613, 0.5953], ["N", 0.1644, 0.6682, 0.5821], ["N", 0.3335, 0.0014, 0.5832], ["N", 0.1722, 0.171, 0.5812], ["N", 0.3333, 0.5021, 0.5823], ["N", 0.5007, 0.8333, 0.5824], ["N", 0.4995, 0.3322, 0.5827], ["N", 0.6681, 0.6661, 0.5801], ["N", 0.8347, 0.0004, 0.5815], ["N", 0.6631, 0.1624, 0.5811], ["N", 0.831, 0.496, 0.5818], ["N", 0.0018, 0.8372, 0.5822], ["N", 0.0009, 0.3325, 0.5835], ["Ga", 0.166, 0.6674, 0.5408], ["Ga", 0.3333, 0.9999, 0.5414], ["Ga", 0.1675, 0.1671, 0.5405], ["Ga", 0.3313, 0.5003, 0.54], ["Ga", 0.5003, 0.8339, 0.541], ["Ga", 0.4997, 0.331, 0.5402], ["Ga", 0.6684, 0.6684, 0.5391], ["Ga", 0.8339, 0.0002, 0.5405], ["Ga", 0.666, 0.1654, 0.5403], ["Ga", 0.8332, 0.4992, 0.5406], ["Ga", 0.0013, 0.8347, 0.5409], ["Ga", 0.9999, 0.3331, 0.5413], ["N", 0.0, 0.5, 0.5268], ["N", 0.1667, 0.8333, 0.5268], ["N", 0.0, 0.0, 0.5268], ["N", 0.1667, 0.3333, 0.5268], ["N", 0.3333, 0.6667, 0.5268], ["N", 0.3333, 0.1667, 0.5268], ["N", 0.5, 0.5, 0.5268], ["N", 0.6667, 0.8333, 0.5268], ["N", 0.5, 0.0, 0.5268], ["N", 0.6667, 0.3333, 0.5268], ["N", 0.8333, 0.6667, 0.5268], ["N", 0.8333, 0.1667, 0.5268], ["Ga", 0.0, 0.5, 0.4852], ["Ga", 0.1667, 0.8333, 0.4852], ["Ga", 0.0, 0.0, 0.4852], ["Ga", 0.1667, 0.3333, 0.4852], ["Ga", 0.3333, 0.6667, 0.4852], ["Ga", 0.3333, 0.1667, 0.4852], ["Ga", 0.5, 0.5, 0.4852], ["Ga", 0.6667, 0.8333, 0.4852], ["Ga", 0.5, 0.0, 0.4852], ["Ga", 0.6667, 0.3333, 0.4852], ["Ga", 0.8333, 0.6667, 0.4852], ["Ga", 0.8333, 0.1667, 0.4852], ["N", 0.1667, 0.6667, 0.4717], ["N", 0.3333, 1.0, 0.4717], ["N", 0.1667, 0.1667, 0.4717], ["N", 0.3333, 0.5, 0.4717], ["N", 0.5, 0.8333, 0.4717], ["N", 0.5, 0.3333, 0.4717], ["N", 0.6667, 0.6667, 0.4717], ["N", 0.8333, 1.0, 0.4717], ["N", 0.6667, 0.1667, 0.4717], ["N", 0.8333, 0.5, 0.4717], ["N", 0.0, 0.8333, 0.4717], ["N", 1.0, 0.3333, 0.4717], ["Ga", 0.1667, 0.6667, 0.4301], ["Ga", 0.3333, 1.0, 0.4301], ["Ga", 0.1667, 0.1667, 0.4301], ["Ga", 0.3333, 0.5, 0.4301], ["Ga", 0.5, 0.8333, 0.4301], ["Ga", 0.5, 0.3333, 0.4301], ["Ga", 0.6667, 0.6667, 0.4301], ["Ga", 0.8333, 1.0, 0.4301], ["Ga", 0.6667, 0.1667, 0.4301], ["Ga", 0.8333, 0.5, 0.4301], ["Ga", 0.0, 0.8333, 0.4301], ["Ga", 1.0, 0.3333, 0.4301], ["N", 0.0, 0.5, 0.4165], ["N", 0.1667, 0.8333, 0.4165], ["N", 0.0, 0.0, 0.4165], ["N", 0.1667, 0.3333, 0.4165], ["N", 0.3333, 0.6667, 0.4165], ["N", 0.3333, 0.1667, 0.4165], ["N", 0.5, 0.5, 0.4165], ["N", 0.6667, 0.8333, 0.4165], ["N", 0.5, 0.0, 0.4165], ["N", 0.6667, 0.3333, 0.4165], ["N", 0.8333, 0.6667, 0.4165], ["N", 0.8333, 0.1667, 0.4165], ["Ga", 0.0, 0.5, 0.375], ["Ga", 0.1667, 0.8333, 0.375], ["Ga", 0.0, 0.0, 0.375], ["Ga", 0.1667, 0.3333, 0.375], ["Ga", 0.3333, 0.6667, 0.375], ["Ga", 0.3333, 0.1667, 0.375], ["Ga", 0.5, 0.5, 0.375], ["Ga", 0.6667, 0.8333, 0.375], ["Ga", 0.5, 0.0, 0.375], ["Ga", 0.6667, 0.3333, 0.375], ["Ga", 0.8333, 0.6667, 0.375], ["Ga", 0.8333, 0.1667, 0.375], ["N", 0.1667, 0.6667, 0.3614], ["N", 0.3333, 1.0, 0.3614], ["N", 0.1667, 0.1667, 0.3614], ["N", 0.3333, 0.5, 0.3614], ["N", 0.5, 0.8333, 0.3614], ["N", 0.5, 0.3333, 0.3614], ["N", 0.6667, 0.6667, 0.3614], ["N", 0.8333, 1.0, 0.3614], ["N", 0.6667, 0.1667, 0.3614], ["N", 0.8333, 0.5, 0.3614], ["N", 0.0, 0.8333, 0.3614], ["N", 1.0, 0.3333, 0.3614], ["H", 0.3333, 1.0, 0.3398], ["H", 0.1667, 0.1667, 0.3398], ["H", 0.3333, 0.5, 0.3398], ["H", 0.5, 0.8333, 0.3398], ["H", 0.6667, 0.6667, 0.3398], ["H", 0.6667, 0.1667, 0.3398], ["H", 0.8333, 0.5, 0.3398], ["H", 0.0, 0.8333, 0.3398], ["H", 1.0, 0.3333, 0.3398], ["Ga", 0.9993, 0.5044, 0.9982], ["Ga", 0.1697, 0.836, 0.0015], ["Ga", 0.9923, 0.0034, 0.0013], ["Ga", 0.1672, 0.3304, 0.9994], ["Ga", 0.3345, 0.6732, 0.9992], ["Ga", 0.3307, 0.1606, 0.9993], ["Ga", 0.4959, 0.4952, 0.9986], ["Ga", 0.6611, 0.8251, 0.998], ["Ga", 0.5134, 0.0017, 0.9993], ["Ga", 0.6649, 0.3353, 0.9999], ["Ga", 0.8354, 0.6667, 0.9967], ["Ga", 0.8353, 0.1675, 0.0089], ["N", 0.1643, 0.6657, 0.0138], ["N", 0.3421, 0.0001, 0.0133], ["N", 0.166, 0.1643, 0.0141], ["N", 0.3327, 0.502, 0.0128], ["N", 0.5031, 0.8328, 0.014], ["N", 0.4961, 0.3298, 0.0132], ["N", 0.6673, 0.6624, 0.012], ["N", 0.8222, 0.9936, 0.0156], ["N", 0.6695, 0.1722, 0.0146], ["N", 0.8329, 0.5018, 0.013], ["N", 0.9984, 0.836, 0.0123], ["N", 0.0023, 0.3376, 0.0131], ["Ga", 0.1668, 0.6662, 0.0549], ["Ga", 0.335, 0.0005, 0.0547], ["Ga", 0.1674, 0.1667, 0.055], ["Ga", 0.3341, 0.5011, 0.0542], ["Ga", 0.5007, 0.833, 0.0548], ["Ga", 0.4989, 0.3331, 0.0545], ["Ga", 0.667, 0.6658, 0.0539], ["Ga", 0.8312, 0.9966, 0.0565], ["Ga", 0.6644, 0.1672, 0.0561], ["Ga", 0.8335, 0.501, 0.0543], ["Ga", 0.999, 0.8327, 0.0544], ["Ga", 0.0032, 0.337, 0.0555], ["N", 0.0, 0.5, 0.0687], ["N", 0.1667, 0.8333, 0.0687], ["N", 0.0, 0.0, 0.0687], ["N", 0.1667, 0.3333, 0.0687], ["N", 0.3333, 0.6667, 0.0687], ["N", 0.3333, 0.1667, 0.0687], ["N", 0.5, 0.5, 0.0687], ["N", 0.6667, 0.8333, 0.0687], ["N", 0.5, 0.0, 0.0687], ["N", 0.6667, 0.3333, 0.0687], ["N", 0.8333, 0.6667, 0.0687], ["N", 0.8333, 0.1667, 0.0687], ["Ga", 0.0, 0.5, 0.1102], ["Ga", 0.1667, 0.8333, 0.1102], ["Ga", 0.0, 0.0, 0.1102], ["Ga", 0.1667, 0.3333, 0.1102], ["Ga", 0.3333, 0.6667, 0.1102], ["Ga", 0.3333, 0.1667, 0.1102], ["Ga", 0.5, 0.5, 0.1102], ["Ga", 0.6667, 0.8333, 0.1102], ["Ga", 0.5, 0.0, 0.1102], ["Ga", 0.6667, 0.3333, 0.1102], ["Ga", 0.8333, 0.6667, 0.1102], ["Ga", 0.8333, 0.1667, 0.1102], ["N", 0.1667, 0.6667, 0.1238], ["N", 0.3333, 1.0, 0.1238], ["N", 0.1667, 0.1667, 0.1238], ["N", 0.3333, 0.5, 0.1238], ["N", 0.5, 0.8333, 0.1238], ["N", 0.5, 0.3333, 0.1238], ["N", 0.6667, 0.6667, 0.1238], ["N", 0.8333, 1.0, 0.1238], ["N", 0.6667, 0.1667, 0.1238], ["N", 0.8333, 0.5, 0.1238], ["N", 0.0, 0.8333, 0.1238], ["N", 1.0, 0.3333, 0.1238], ["Ga", 0.1667, 0.6667, 0.1654], ["Ga", 0.3333, 1.0, 0.1654], ["Ga", 0.1667, 0.1667, 0.1654], ["Ga", 0.3333, 0.5, 0.1654], ["Ga", 0.5, 0.8333, 0.1654], ["Ga", 0.5, 0.3333, 0.1654], ["Ga", 0.6667, 0.6667, 0.1654], ["Ga", 0.8333, 1.0, 0.1654], ["Ga", 0.6667, 0.1667, 0.1654], ["Ga", 0.8333, 0.5, 0.1654], ["Ga", 0.0, 0.8333, 0.1654], ["Ga", 1.0, 0.3333, 0.1654], ["N", 0.0, 0.5, 0.179], ["N", 0.1667, 0.8333, 0.179], ["N", 0.0, 0.0, 0.179], ["N", 0.1667, 0.3333, 0.179], ["N", 0.3333, 0.6667, 0.179], ["N", 0.3333, 0.1667, 0.179], ["N", 0.5, 0.5, 0.179], ["N", 0.6667, 0.8333, 0.179], ["N", 0.5, 0.0, 0.179], ["N", 0.6667, 0.3333, 0.179], ["N", 0.8333, 0.6667, 0.179], ["N", 0.8333, 0.1667, 0.179], ["Ga", 0.0, 0.5, 0.2205], ["Ga", 0.1667, 0.8333, 0.2205], ["Ga", 0.0, 0.0, 0.2205], ["Ga", 0.1667, 0.3333, 0.2205], ["Ga", 0.3333, 0.6667, 0.2205], ["Ga", 0.3333, 0.1667, 0.2205], ["Ga", 0.5, 0.5, 0.2205], ["Ga", 0.6667, 0.8333, 0.2205], ["Ga", 0.5, 0.0, 0.2205], ["Ga", 0.6667, 0.3333, 0.2205], ["Ga", 0.8333, 0.6667, 0.2205], ["Ga", 0.8333, 0.1667, 0.2205], ["N", 0.1667, 0.6667, 0.2341], ["N", 0.3333, 1.0, 0.2341], ["N", 0.1667, 0.1667, 0.2341], ["N", 0.3333, 0.5, 0.2341], ["N", 0.5, 0.8333, 0.2341], ["N", 0.5, 0.3333, 0.2341], ["N", 0.6667, 0.6667, 0.2341], ["N", 0.8333, 1.0, 0.2341], ["N", 0.6667, 0.1667, 0.2341], ["N", 0.8333, 0.5, 0.2341], ["N", 0.0, 0.8333, 0.2341], ["N", 1.0, 0.3333, 0.2341], ["H", 0.3333, 1.0, 0.2557], ["H", 0.1667, 0.1667, 0.2557], ["H", 0.3333, 0.5, 0.2557], ["H", 0.5, 0.8333, 0.2557], ["H", 0.6667, 0.6667, 0.2557], ["H", 0.6667, 0.1667, 0.2557], ["H", 0.8333, 0.5, 0.2557], ["H", 0.0, 0.8333, 0.2557], ["H", 1.0, 0.3333, 0.2557], ["O", 0.6698, 0.603, 0.743], ["O", 0.2431, 0.3034, 0.8043], ["O", 0.6621, 0.1508, 0.8068], ["Hf", 0.8516, 0.0113, 0.7117], ["Dy", 0.7325, 0.5244, 0.8643], ["Hf", 0.127, 0.6049, 0.8773], ["O", 0.3824, 0.6895, 0.7477], ["O", 0.1867, 0.6758, 0.8042], ["Dy", 0.1723, 0.4639, 0.7894], ["O", 0.9957, 0.5019, 0.6355], ["O", 0.5221, 0.3293, 0.7726], ["O", 0.109, 0.9986, 0.8361], ["Dy", 0.9691, 0.8518, 0.657], ["Dy", 0.5121, 0.3835, 0.7258], ["O", 0.8018, 0.7414, 0.8644], ["O", 0.0009, 0.1553, 0.6833], ["O", 0.6579, 0.302, 0.6343], ["Hf", 0.8232, 0.3103, 0.8277], ["O", 0.3969, 0.5732, 0.7996], ["O", 0.3139, 0.1367, 0.9606], ["O", 0.1281, 0.2571, 0.8599], ["O", 0.8297, 0.2474, 0.9242], ["O", 0.4591, 0.2369, 0.8276], ["O", 0.6766, 0.4947, 0.6937], ["Dy", 0.9524, 0.2528, 0.8843], ["O", 0.5005, 0.1496, 0.6848], ["O", 0.6643, 0.4514, 0.9095], ["Dy", 0.1318, 0.1319, 0.9364], ["Dy", 0.994, 0.3153, 0.655], ["Dy", 0.1639, 0.6648, 0.6659], ["O", 0.0298, 0.0384, 0.6336], ["O", 0.0003, 0.0219, 0.7354], ["O", 0.6431, 0.6068, 0.7973], ["Hf", 0.0377, 0.7316, 0.933], ["O", 0.1683, 0.3231, 0.9612], ["O", 0.9556, 0.0523, 0.9664], ["Dy", 0.6454, 0.638, 0.9327], ["Hf", 0.3331, 0.0098, 0.6629], ["Dy", 0.5159, 0.8014, 0.6578], ["O", 0.8239, 0.3151, 0.6832], ["O", 0.488, 0.486, 0.9594], ["O", 0.4689, 0.5995, 0.9073], ["Dy", 0.783, 0.0359, 0.9423], ["Hf", 0.9336, 0.3699, 0.7229], ["Dy", 0.7346, 0.0502, 0.7758], ["O", 0.3102, 0.3444, 0.6962], ["O", 0.9679, 0.2756, 0.8058], ["O", 0.1042, 0.4707, 0.692], ["O", 0.1805, 0.8391, 0.9629], ["O", 0.8412, 0.4602, 0.7405], ["O", 0.3287, 0.1683, 0.637], ["O", 0.0601, 0.9056, 0.9172], ["O", 0.6587, 0.3323, 0.961], ["Hf", 0.1937, 0.1982, 0.6659], ["Hf", 0.658, 0.1499, 0.6633], ["O", 0.1426, 0.4494, 0.9012], ["O", 0.8355, 0.664, 0.6321], ["Dy", 0.493, 0.1151, 0.8588], ["O", 0.6138, 0.8392, 0.7984], ["O", 0.5195, 0.479, 0.8493], ["O", 0.304, 0.299, 0.9107], ["O", 0.672, 0.8049, 0.6329], ["Hf", 0.8182, 0.4136, 0.9331], ["Hf", 0.4592, 0.4062, 0.8084], ["O", 0.174, 0.0181, 0.681], ["Dy", 0.3989, 0.7553, 0.8205], ["Hf", 0.1473, 0.8338, 0.8199], ["Hf", 0.0286, 0.9249, 0.7675], ["Dy", 0.796, 0.4887, 0.6581], ["O", 0.7858, 0.4639, 0.8207], ["O", 0.9231, 0.9989, 0.7915], ["O", 0.6783, 0.8191, 0.9588], ["O", 0.844, 0.1711, 0.7349], ["Hf", 0.5475, 0.6756, 0.7649], ["Hf", 0.0607, 0.1517, 0.8238], ["O", 0.3041, 0.6324, 0.858], ["O", 0.657, 0.9904, 0.6868], ["O", 0.3686, 0.9416, 0.8279], ["O", 0.9355, 0.5684, 0.9035], ["Dy", 0.9841, 0.9368, 0.8761], ["O", 0.9684, 0.668, 0.684], ["O", 0.1677, 0.8426, 0.6369], ["O", 0.3196, 0.6744, 0.6345], ["O", 0.4413, 0.0883, 0.9048], ["O", 0.0875, 0.7474, 0.8573], ["O", 0.4147, 0.6627, 0.6932], ["O", 0.216, 0.9757, 0.7818], ["O", 0.8058, 0.1584, 0.634], ["Dy", 0.2932, 0.5135, 0.9374], ["O", 0.5691, 0.0128, 0.9617], ["O", 0.721, 0.2272, 0.8638], ["O", 0.9327, 0.0662, 0.9082], ["O", 0.8787, 0.0273, 0.8475], ["O", 0.947, 0.7686, 0.8017], ["Dy", 0.8003, 0.5638, 0.7784], ["O", 0.8491, 0.6655, 0.9565], ["Hf", 0.2885, 0.5056, 0.7175], ["Dy", 0.4819, 0.8814, 0.7228], ["Dy", 0.4542, 0.1119, 0.7883], ["O", 0.1818, 0.3304, 0.6357], ["O", 0.2087, 0.7397, 0.912], ["Dy", 0.7845, 0.8222, 0.8211], ["O", 0.345, 0.7012, 0.9611], ["O", 0.8317, 0.8283, 0.6937], ["O", 0.1134, 0.4335, 0.7454], ["O", 0.3311, 0.8547, 0.6858], ["O", 0.9844, 0.5159, 0.9591], ["O", 0.9528, 0.7438, 0.7475], ["O", 0.9843, 0.4326, 0.8554], ["Dy", 0.471, 0.2753, 0.9295], ["Dy", 0.3332, 0.4476, 0.8743], ["O", 0.4037, 0.474, 0.7467], ["Hf", 0.8287, 0.6668, 0.7136], ["Dy", 0.3712, 0.9097, 0.9374], ["O", 0.5338, 0.0232, 0.7572], ["O", 0.4956, 0.9954, 0.6366], ["O", 0.6765, 0.8736, 0.7408]]}, "definitions": "The barrier for holes is the channel's valence edge less the insulator's, and that for electrons is the insulator's conduction edge less the channel's. By our own rule, the glass's valence edge passes over one filled level for every 20 anions, which in oxides usually puts it 0.2 to 0.7 eV under the highest, and with nitrogen can put it further. Its conduction edge passes over up to as many empty levels that are spread over fewer than ten atoms.", "run_times": ["r²SCAN and HSE06 on the channel's crystal in our DFT code (4 atoms): 11 s on 16 vCPUs (Intel Xeon).", "melt, quench and vibrations of the glass with PET-MAD, 6 runs (100 atoms): 856 to 1,541 s each on 4 vCPUs (AMD EPYC, Intel Xeon).", "r²SCAN relaxation of the glass in our DFT code, 6 runs (100 atoms): 119 to 404 s each on 16 vCPUs (AMD EPYC, Intel Xeon).", "levels of the glass in our DFT code, once with HSE06 and twice with dielectric-dependent PBE0, 6 runs (100 atoms): 365 to 754 s each on 16 vCPUs (AMD EPYC).", "melt and quench of the insulator on the channel with PET-MAD, 10 runs (285 atoms): 618 to 1,987 s each on 16 vCPUs (AMD EPYC, Intel Xeon).", "r²SCAN relaxation of the stack in our DFT code, 10 runs (375 atoms): 428 to 2,221 s each on 16 vCPUs (Intel Xeon)."]}